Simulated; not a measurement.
{"material": "amorphous Sb₄₉Te₅₁", "family": "infrared chalcogenide glasses", "design": {"base": "Te", "second": "Sb", "second_percent": 49, "third": null, "third_percent": 0, "fourth": null, "fourth_percent": 0}, "nominal_atomic_percent": {"Sb": 49.0, "Te": 51.0}, "method": "One cell of this glass, which learned potentials quenched from the melt and DFT then relaxed. One cell's values scatter about the glass's. The melts were cooled under a load, which was chosen to bring six trial glasses near their measured densities. So fast a quench leaves more disorder than a real glass has, and the composition may really crystallise or unmix. VASP then calculated the cells in r²SCAN+rVV10 at one k-point, without spin. A cell counts as relaxed if no force is over 0.15 eV/Å. A learned potential proposes how the ions follow a strain or a field, and directions in which it slides are pinned. That can leave one cell's modulus a fifth too high. The moduli are Voigt's averages, an upper bound. Neighbours are counted within 0.4 Å of the sum of their covalent radii but not across four-membered rings, and their means are over the atoms. The mean bond length averages each kind of bond's median. The formation energy is from the elements' crystals and molecules, whose runs had their own cutoff and k-meshes, with no correction. The electrons' responses are plain r²SCAN's. The spectrum is of independent electrons on a finer mesh, with the empty bands raised by HSE06's shift. Tauc's line is fitted where α is 100,000 to 400,000 per cm. The index is at 1550 nm, from that spectrum alone. The index leaves out the defects' absorption, below the Tauc gap or under 0.25 eV in r²SCAN. A nearly gapless cell's index can be a fifth from the others'.", "check_against_measurements": {"summary": "Against measurements on chalcogenide films and glasses, this method's mean error, and its root-mean-square error in a change, were: density 3% low and 4% (32 cases, and 1 with no value); Young's modulus 14% low and 20% (32 cases); index 7% high and 11% (18 cases); dielectric constant κ 4% high and 24% (8 cases, and 2 with no value); Tauc gap 22% low and 29% (27 cases). Over amorphous materials of all sorts, they were 1% high and 2% for 50 bond lengths, and 1% high and 13% for 53 coordination numbers. Between like materials the Tauc gap did no better than predicting no change. There were too few cases to judge dielectric constant κ. No formation energy or thermal conductivity was compared.", "properties": {"density": {"bar": "met", "least_change_taken_as_resolved": "10%"}, "Young's modulus": {"bar": "missed, with an error in a change of 20%, against a bar of 13% and 44% for predicting no change", "least_change_taken_as_resolved": "22%"}, "refractive index": {"bar": "missed, with an error in a change of 11%, against a bar of 3.5% and 22% for predicting no change", "least_change_taken_as_resolved": "13%"}, "mean bond length": {"bar": "missed, with an error in a change of 2.7% among films, against a bar of 2% and 22% for predicting no change", "least_change_taken_as_resolved": "4%"}, "mean coordination number": {"bar": "missed, with an error in a change of 13% (15% among films), against a bar of 10% and 69% for predicting no change", "least_change_taken_as_resolved": "17%"}}, "failed": {"Tauc gap, between like materials": "an error in a change of 29%, against a bar of 9% and 24% for predicting no change"}}, "atoms_in_the_cell": {"Sb": 50, "Te": 52}, "density_g_per_cm3": 5.851, "youngs_modulus_gpa": 20.37, "mean_coordination": 2.647, "mean_bond_length_angstrom": 2.893, "formation_energy_ev_per_atom": 0.027, "refractive_index": 4.856, "tauc_gap_ev": 0.624, "bulk_modulus_gpa": 17.462, "shear_modulus_gpa": 7.801, "hse06_gap_between_levels_at_gamma_ev": 0.68, "failures": ["It gave no response to a field. Its ε∞ was very uneven or far too large, as a level in the gap can make it, and is left out."], "structure_from_the_learned_potential": {"cubic_cell_side_angstrom": 15.105, "positions_angstrom": {"Sb": [[11.51, 8.514, 1.678], [10.659, 1.885, 13.016], [13.094, 8.593, 8.72], [11.24, 10.471, 13.27], [13.768, 15.048, 4.544], [7.638, 11.907, 10.205], [4.523, 7.147, 7.24], [6.554, 10.233, 1.965], [11.662, 1.827, 7.034], [14.981, 14.296, 14.908], [2.687, 1.347, 13.477], [3.258, 13.287, 1.295], [13.884, 4.434, 9.13], [0.212, 13.871, 10.27], [8.516, 2.846, 4.278], [12.346, 13.035, 7.921], [6.26, 1.471, 12.5], [8.252, 0.641, 1.664], [5.545, 3.939, 13.882], [10.784, 5.882, 6.089], [4.212, 9.221, 10.878], [14.818, 5.776, 3.136], [2.198, 3.92, 7.231], [3.847, 4.234, 2.888], [1.895, 8.425, 7.039], [1.075, 13.259, 4.543], [3.558, 5.404, 9.385], [9.964, 13.455, 1.198], [11.537, 14.445, 14.103], [7.751, 6.933, 3.759], [14.535, 10.885, 5.05], [14.859, 6.873, 14.609], [5.098, 13.6, 5.139], [6.213, 14.119, 0.38], [6.921, 12.933, 2.969], [7.645, 6.713, 10.098], [0.583, 10.604, 13.559], [9.279, 13.884, 5.333], [4.14, 6.395, 0.987], [8.042, 2.66, 10.552], [4.285, 1.911, 6.744], [8.087, 12.111, 14.546], [3.04, 8.431, 2.814], [10.165, 9.932, 6.093], [2.921, 11.082, 7.758], [14.09, 0.165, 7.367], [13.221, 3.009, 14.086], [4.019, 13.964, 10.03], [3.248, 11.305, 4.895], [11.712, 6.412, 12.387]], "Te": [[13.49, 4.064, 6.055], [8.755, 4.962, 12.099], [12.888, 8.19, 5.878], [5.74, 7.194, 12.129], [10.277, 5.451, 3.297], [8.893, 13.527, 12.205], [9.963, 14.581, 8.042], [5.507, 8.981, 4.374], [2.809, 4.149, 13.006], [8.594, 7.59, 6.804], [11.466, 6.353, 9.326], [14.932, 8.409, 2.029], [2.154, 8.272, 13.566], [9.224, 9.085, 11.114], [14.246, 5.02, 12.031], [10.69, 10.426, 9.107], [0.071, 0.904, 12.394], [0.919, 7.274, 9.401], [12.1, 12.275, 4.656], [5.795, 9.392, 8.505], [9.737, 8.404, 14.473], [13.353, 8.865, 12.228], [5.916, 4.599, 4.811], [0.236, 2.479, 4.634], [11.02, 1.239, 4.035], [6.23, 4.177, 8.866], [12.006, 2.467, 9.864], [12.43, 11.061, 0.714], [1.647, 0.914, 1.148], [12.066, 5.335, 0.15], [3.99, 1.624, 10.73], [6.608, 14.371, 9.1], [9.135, 3.629, 6.948], [12.655, 13.344, 10.807], [3.582, 0.827, 4.176], [2.815, 14.677, 7.546], [2.561, 12.971, 13.687], [15.058, 11.322, 7.811], [12.886, 0.738, 1.087], [0.609, 12.215, 1.979], [9.399, 9.543, 3.261], [8.89, 2.766, 15.045], [1.033, 4.67, 0.85], [2.065, 6.187, 4.655], [1.25, 11.23, 10.902], [7.25, 0.723, 5.805], [5.085, 2.354, 1.062], [4.057, 10.466, 0.711], [5.526, 11.458, 12.046], [7.71, 11.617, 6.275], [6.945, 6.781, 1.004], [0.943, 2.476, 9.245]]}}, "structure_relaxed_by_dft": {"cubic_cell_side_angstrom": 15.342, "positions_angstrom": {"Sb": [[11.605, 8.617, 1.777], [10.907, 1.904, 13.204], [13.023, 8.556, 8.983], [11.453, 10.558, 13.634], [13.68, 15.13, 4.439], [7.84, 12.373, 10.34], [4.629, 7.3, 7.244], [6.713, 10.489, 1.988], [11.872, 1.837, 7.187], [15.17, 14.611, 15.125], [2.872, 1.436, 13.853], [3.267, 13.435, 1.346], [14.084, 4.505, 9.187], [0.085, 14.25, 10.487], [8.533, 2.944, 4.461], [12.481, 13.146, 8.137], [6.322, 1.627, 12.518], [8.392, 0.817, 1.618], [5.565, 4.14, 13.86], [10.951, 5.994, 6.314], [4.228, 9.457, 11.17], [0.011, 5.847, 3.301], [2.197, 3.942, 7.202], [3.958, 4.336, 2.718], [1.919, 8.316, 7.384], [0.892, 13.387, 4.667], [3.757, 5.39, 9.252], [10.069, 13.831, 1.207], [11.74, 14.732, 14.399], [7.898, 7.056, 3.826], [14.721, 11.008, 5.185], [15.161, 6.926, 14.864], [5.024, 13.688, 5.199], [6.296, 14.427, 0.51], [6.979, 13.159, 3.052], [7.722, 7.044, 10.383], [0.655, 11.013, 13.778], [9.438, 14.125, 5.473], [4.503, 6.509, 0.877], [8.292, 2.78, 10.691], [4.169, 1.743, 6.855], [8.181, 12.479, 14.772], [3.268, 8.587, 2.577], [10.196, 10.053, 6.176], [2.798, 11.061, 7.729], [14.18, 0.047, 7.263], [13.511, 3.059, 14.196], [4.145, 14.279, 10.205], [3.102, 11.414, 4.859], [11.859, 6.501, 12.635]], "Te": [[13.642, 3.95, 6.041], [8.782, 5.094, 12.306], [12.939, 8.144, 6.138], [5.758, 7.426, 12.423], [10.349, 5.523, 3.506], [9.079, 13.888, 12.484], [10.117, 14.754, 8.207], [5.51, 9.206, 4.316], [2.777, 4.24, 13.197], [8.683, 7.63, 6.903], [11.341, 6.403, 9.611], [15.122, 8.377, 2.037], [2.196, 8.707, 13.859], [9.26, 9.311, 11.387], [14.341, 5.088, 12.113], [10.862, 10.477, 9.361], [0.161, 0.923, 12.632], [1.753, 7.302, 10.08], [12.223, 12.271, 4.838], [5.829, 9.395, 8.763], [9.916, 8.5, 14.8], [13.551, 8.892, 12.626], [6.091, 4.678, 4.728], [0.02, 2.27, 4.582], [11.097, 1.192, 4.105], [6.732, 4.104, 8.707], [12.287, 2.519, 9.984], [12.603, 11.119, 0.84], [1.68, 0.937, 1.094], [12.517, 5.396, 0.153], [4.035, 1.712, 10.857], [6.673, 14.668, 9.119], [9.192, 3.514, 7.242], [12.794, 13.57, 11.001], [3.612, 0.686, 4.243], [2.649, 14.888, 7.835], [2.614, 13.218, 13.939], [15.233, 11.389, 7.984], [13.136, 0.884, 1.045], [0.626, 12.451, 2.011], [9.53, 9.767, 3.366], [9.197, 2.854, 15.237], [1.197, 4.768, 0.938], [2.498, 6.479, 4.574], [1.288, 11.721, 11.11], [7.255, 0.57, 5.6], [5.086, 2.458, 0.769], [4.315, 10.758, 0.577], [5.746, 11.764, 12.139], [7.872, 11.733, 6.433], [7.305, 6.569, 1.032], [0.87, 2.597, 9.274]]}}, "run_times": ["melt and quench on a learned NEP in LAMMPS, and an anneal on PET-MAD-S 1.6, 6 runs (98 to 102 atoms): 730 to 1,007 s each on 4 vCPUs (Intel Xeon).", "r²SCAN+rVV10 relaxation in VASP, 6 runs (98 to 102 atoms): 833 to 2,689 s each on 16 vCPUs (AMD EPYC).", "r²SCAN response to a field in VASP, 2 runs (98 to 102 atoms): 4,361 to 5,492 s each on 16 vCPUs (AMD EPYC, Intel Xeon).", "r²SCAN+rVV10 force constants in VASP, 2 runs (98 to 102 atoms): 529 to 730 s each on 16 vCPUs (Intel Xeon).", "r²SCAN+rVV10 elastic constants in VASP, 6 runs (98 to 102 atoms): 1,112 to 2,237 s each on 16 vCPUs (AMD EPYC, Intel Xeon).", "HSE06 levels in VASP, 4 runs (98 to 102 atoms): 227 to 250 s each on 16 vCPUs (AMD EPYC, Intel Xeon).", "r²SCAN optical spectrum in VASP, 4 runs (98 to 102 atoms): 512 to 1,030 s each on 16 vCPUs (AMD EPYC, Intel Xeon).", "r²SCAN response to a field in VASP, with no result, 2 runs: 115 to 117 s each on 16 vCPUs (AMD EPYC)."]}